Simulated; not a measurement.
{"material": "amorphous SiO₂/largely crystalline HfO₂ with an oxide layer of 50% Ag and 50% Ge", "family": "dipole layers between amorphous silica and largely crystalline hafnia", "design": {"dopant": "Ag", "codopant": "Ge", "share": 50}, "added_cations_1e14_per_cm2": {"Ag": 3.63, "Ge": 3.63}, "method": "Learned potentials made this structure. NEP89 quenched the two films, and PET-MAD relaxed them, and then, with every mass set to 25 u, melted the middle of the stack at 5000 K, held it at 3200 K for 4.5 ps, cooled it to 1400 K in 9 ps and then to 100 K, and relaxed it. r²SCAN at 500 eV (PAW, Γ point, dipole correction) then relaxed it for up to 12 steps, towards 0.12 eV/Å. Atoms tagged 0 stayed where the potentials put them, and those tagged 2 moved as one body. The undoped stacks' and crystalline oxides' values were calculated beforehand in the DFT code, with the same PAW files. A threshold shift is the vacuum step of a blank, which is the same stack with a layer of HfO₂, less this stack's.", "check_against_measurements": "This method missed its check: for six elements, differences between mean shifts were 0.32 V off, where 0.25 was allowed and predicting no change gives 0.44. That supports a large change's direction, and not its size. The other quantities are unchecked. No measured shift was compared for Ag. No measured shift was compared for Ge.", "limits": "There is no silicon channel, gate metal or fixed charge, and the layer was put at the interface by hand. The potentials have no explicit long-range electrostatics. PET-MAD's energies favour large dipoles more than r²SCAN's do, so it probably exaggerates differences between layers. The slab's free faces can set its gap. The melt's height is fixed by an assumed volume for each oxide, which the added thickness mostly repeats.", "note": "This is one small glass. Its step scatters from glass to glass by 0.6 to 1.2 V, depending on the layer, so only the mean of many is a prediction. A state's shares are as the DFT code divides it among the atoms, and another division would give other shares.", "zero_of_the_shifts": "The blank only adds HfO₂ to HfO₂, which should shift nothing, yet its vacuum step lies 0.26 ± 0.05 V from that of the stack with no layer, for an unknown cause. So the zero of these shifts is unsure by about that much, and those from the blank were mostly more negative than the measured ones.", "threshold_shift_of_all_cells_V": {"mean": -0.768, "standard_error": 0.079, "cells": 123, "mean_from_the_stack_with_no_layer": -0.512}, "r2SCAN": {"vacuum_step_hafnia_less_silica_eV": 0.73, "slab_gap_eV": 1.798, "highest_filled_state_shares": {"O": 0.44, "Si": 0.0, "Hf": 0.02, "Ge": 0.01, "Ag": 0.53}, "lowest_empty_state_shares": {"O": 0.45, "Si": 0.07, "Hf": 0.0, "Ge": 0.0, "Ag": 0.47}, "threshold_shift_V": -2.654, "largest_force_left_eV_per_angstrom": 0.079, "dopants": {"Ag": {"effective_coordination_number": 3.21, "oxygen_bond_angstrom": 2.389, "share_of_its_oxygens_on_Si": 0.77, "share_of_its_oxygens_on_Hf": 0.31}, "Ge": {"effective_coordination_number": 4.33, "oxygen_bond_angstrom": 1.788, "share_of_its_oxygens_on_Si": 0.4, "share_of_its_oxygens_on_Hf": 0.47}}, "Si_O_Si_bridges": 44, "oxygens_on_one_Si": 9, "O_O_bonds": 0}, "structure_from_the_learned_potentials": {"cell_angstrom": [10.5, 10.5, 29.0], "elements": "O O O O O Si O Si O O O O Si O Si O Si O Si O O O O Si O Si Si Si O Si O O O Si O Si Si O Si Si O O Si O O Si O Si O O O O O O O Si Si O O O O Si O O O O O O Si O O Si O O O O Hf O Hf Hf Hf Hf O O O O O O O Hf O O O O O O Hf O Hf Hf O O O O O O Hf O O O O Hf O Hf O O O Hf O Hf O O O O Hf O O O O O Hf Hf Hf O O Hf Hf O O Hf O Hf Hf Hf Ge O Ag O Ge O O Ag Ge O O O O O O Ag Ge Ag", "tags": "111010001010100110011111111010010001111111010010001100111010000001000010112111222221212221211121221211112122112121212222221122122212111112112112111111111111111111", "positions_angstrom": [[4.991, 1.12, 11.092], [2.594, 7.603, 10.062], [5.565, 8.845, 10.096], [7.817, 4.798, 8.246], [2.58, 3.709, 14.278], [1.522, 1.25, 6.496], [5.402, 3.393, 7.989], [4.64, 0.647, 6.627], [7.156, 8.126, 12.026], [2.52, 8.545, 5.676], [4.091, 4.436, 10.033], [1.077, 5.396, 6.976], [5.163, 10.48, 9.761], [9.558, 6.74, 8.208], [8.636, 4.002, 7.09], [9.408, 1.111, 9.578], [2.166, 6.69, 11.315], [3.071, 0.876, 6.382], [10.462, 2.067, 8.849], [8.305, 1.662, 15.626], [1.558, 7.686, 12.42], [7.493, 6.848, 9.729], [5.102, 3.645, 12.189], [0.204, 4.356, 10.846], [6.927, 0.443, 9.715], [0.459, 7.762, 13.616], [6.79, 2.041, 15.121], [1.106, 8.886, 6.393], [0.01, 4.052, 12.397], [4.436, 5.568, 5.994], [0.708, 10.421, 5.933], [0.634, 2.986, 10.045], [4.964, 9.688, 5.993], [10.241, 6.297, 6.788], [1.336, 2.779, 5.89], [8.562, 8.908, 11.909], [4.57, 5.014, 11.475], [8.92, 9.049, 10.273], [5.157, 1.995, 12.525], [8.383, 0.104, 10.315], [1.201, 5.583, 10.624], [9.27, 4.888, 10.307], [2.011, 4.146, 6.522], [0.712, 8.979, 14.679], [1.316, 8.785, 8.02], [4.153, 4.334, 8.474], [6.439, 3.659, 15.228], [5.995, 3.208, 6.465], [0.04, 7.7, 6.01], [4.352, 5.691, 7.615], [9.586, 8.19, 12.866], [0.438, 6.27, 14.257], [7.597, 3.036, 6.359], [9.241, 5.176, 6.121], [3.309, 10.099, 9.724], [2.659, 2.014, 14.399], [6.398, 7.556, 10.704], [9.753, 3.099, 7.831], [3.279, 5.771, 12.102], [5.626, 4.54, 5.6], [3.855, 8.33, 7.914], [4.02, 8.399, 6.285], [4.667, 7.1, 5.549], [5.421, 1.825, 5.861], [1.115, 1.322, 8.041], [6.442, 1.762, 13.471], [2.792, 3.655, 7.876], [5.012, 0.698, 8.211], [2.661, 8.774, 8.937], [3.067, 4.83, 5.48], [3.818, 1.544, 13.356], [8.626, 5.834, 9.176], [7.258, 2.759, 17.834], [3.884, 0.219, 17.915], [2.13, 2.034, 23.518], [10.473, 3.909, 15.292], [3.984, 9.446, 19.431], [5.676, 8.294, 19.731], [7.38, 8.431, 23.091], [2.128, 5.845, 21.996], [0.379, 8.432, 23.094], [0.38, 3.181, 23.093], [7.38, 6.958, 21.703], [9.276, 0.334, 19.647], [0.379, 9.683, 21.509], [9.098, 8.322, 19.758], [0.38, 1.71, 21.704], [5.63, 7.286, 23.517], [0.38, 4.433, 21.511], [5.634, 6.835, 18.189], [9.127, 9.725, 23.465], [5.729, 5.578, 19.827], [1.983, 5.493, 19.794], [2.285, 8.338, 19.768], [9.128, 2.034, 23.517], [0.608, 9.969, 17.368], [3.88, 8.431, 23.095], [7.378, 1.709, 21.703], [5.546, 1.494, 18.023], [5.629, 5.845, 21.995], [10.34, 5.22, 17.514], [3.861, 2.744, 17.792], [7.418, 5.346, 17.75], [5.659, 6.26, 16.086], [2.129, 7.285, 23.52], [7.372, 7.906, 17.936], [5.628, 0.596, 21.993], [9.129, 7.284, 23.519], [5.639, 0.332, 19.861], [4.035, 8.021, 17.921], [3.877, 4.431, 21.512], [0.434, 9.396, 19.462], [7.379, 9.682, 21.508], [2.399, 6.891, 18.329], [3.877, 9.681, 21.51], [5.565, 3.009, 19.634], [2.127, 9.726, 23.468], [2.128, 0.596, 21.994], [0.38, 6.959, 21.704], [9.129, 0.596, 21.992], [5.629, 2.035, 23.518], [5.628, 4.477, 23.47], [5.584, 6.238, 11.227], [9.056, 2.987, 19.528], [7.379, 3.181, 23.094], [3.879, 1.709, 21.705], [9.106, 5.511, 19.851], [3.879, 6.958, 21.707], [7.377, 4.432, 21.51], [2.126, 4.476, 23.47], [7.288, 4.075, 19.422], [9.13, 5.846, 21.995], [7.374, 9.415, 19.407], [1.967, 7.26, 16.373], [7.333, 0.204, 17.901], [2.23, 1.51, 17.917], [3.812, 4.058, 19.384], [9.129, 4.474, 23.467], [1.996, 0.356, 19.733], [8.871, 1.581, 17.921], [5.63, 9.727, 23.467], [0.282, 4.008, 19.238], [9.061, 6.86, 18.336], [3.879, 3.181, 23.095], [0.816, 3.607, 13.854], [5.673, 1.319, 16.005], [6.895, 2.73, 9.682], [3.887, 5.478, 17.983], [0.666, 8.434, 16.432], [2.047, 3.008, 19.448], [2.441, 1.42, 15.828], [3.724, 5.293, 15.438], [6.965, 5.127, 15.975], [9.662, 7.419, 16.281], [0.453, 7.648, 18.362], [8.414, 0.07, 11.987], [8.384, 5.552, 15.099], [0.294, 2.326, 17.786], [1.213, 1.849, 13.51], [9.969, 0.557, 14.746], [10.034, 5.628, 15.71], [2.309, 1.079, 11.208]]}, "structure_after_r2SCAN": {"cell_angstrom": [10.5, 10.5, 29.0], "elements": "O O O O O Si O Si O O O O Si O Si O Si O Si O O O O Si O Si Si Si O Si O O O Si O Si Si O Si Si O O Si O O Si O Si O O O O O O O Si Si O O O O Si O O O O O O Si O O Si O O O O Hf O Hf Hf Hf Hf O O O O O O O Hf O O O O O O Hf O Hf Hf O O O O O O Hf O O O O Hf O Hf O O O Hf O Hf O O O O Hf O O O O O Hf Hf Hf O O Hf Hf O O Hf O Hf Hf Hf Ge O Ag O Ge O O Ag Ge O O O O O O Ag Ge Ag", "tags": "111010001010100110011111111010010001111111010010001100111010000001000010112111222221212221211121221211112122112121212222221122122212111112112112111111111111111111", "positions_angstrom": [[4.948, 1.118, 11.008], [2.602, 7.571, 10.026], [5.548, 8.848, 10.038], [7.817, 4.798, 8.246], [2.483, 3.579, 14.119], [1.522, 1.25, 6.496], [5.402, 3.393, 7.989], [4.64, 0.647, 6.627], [7.098, 8.155, 11.976], [2.52, 8.545, 5.676], [4.068, 4.442, 10.021], [1.077, 5.396, 6.976], [5.163, 10.485, 9.746], [9.558, 6.74, 8.208], [8.636, 4.002, 7.09], [9.417, 1.098, 9.556], [2.178, 6.673, 11.295], [3.071, 0.876, 6.382], [10.462, 2.067, 8.849], [8.193, 1.624, 15.477], [1.602, 7.698, 12.381], [7.465, 6.828, 9.708], [5.078, 3.606, 12.129], [0.188, 4.342, 10.818], [6.919, 0.478, 9.714], [0.395, 7.665, 13.474], [6.679, 1.983, 14.97], [1.106, 8.886, 6.393], [-0.094, 3.946, 12.323], [4.436, 5.568, 5.994], [0.708, 10.421, 5.933], [0.641, 3.013, 9.989], [4.964, 9.688, 5.993], [10.241, 6.297, 6.788], [1.336, 2.779, 5.89], [8.54, 8.849, 11.793], [4.557, 4.998, 11.467], [8.83, 9.03, 10.144], [5.117, 1.952, 12.444], [8.378, 0.099, 10.272], [1.19, 5.57, 10.637], [9.262, 4.893, 10.289], [2.011, 4.146, 6.522], [0.5, 8.926, 14.497], [1.316, 8.785, 8.02], [4.153, 4.334, 8.474], [6.279, 3.587, 15.01], [5.995, 3.208, 6.465], [0.04, 7.7, 6.01], [4.352, 5.691, 7.615], [9.586, 7.974, 12.564], [0.339, 6.162, 14.064], [7.597, 3.036, 6.359], [9.241, 5.176, 6.121], [3.281, 10.094, 9.714], [2.591, 1.895, 14.254], [6.358, 7.55, 10.669], [9.753, 3.099, 7.831], [3.27, 5.746, 12.089], [5.626, 4.54, 5.6], [3.855, 8.33, 7.914], [4.02, 8.399, 6.285], [4.667, 7.1, 5.549], [5.421, 1.825, 5.861], [1.115, 1.322, 8.041], [6.436, 1.675, 13.307], [2.792, 3.655, 7.876], [5.012, 0.698, 8.211], [2.661, 8.774, 8.937], [3.067, 4.83, 5.48], [3.8, 1.46, 13.265], [8.626, 5.834, 9.176], [7.046, 2.692, 17.596], [3.675, 0.151, 17.684], [1.904, 1.945, 23.262], [10.385, 3.79, 15.154], [3.764, 9.353, 19.179], [5.455, 8.197, 19.469], [7.154, 8.342, 22.835], [1.902, 5.756, 21.74], [0.154, 8.344, 22.838], [0.154, 3.092, 22.837], [7.154, 6.869, 21.447], [9.056, 0.25, 19.42], [0.153, 9.594, 21.253], [8.881, 8.233, 19.513], [0.154, 1.621, 21.448], [5.405, 7.198, 23.261], [0.154, 4.344, 21.255], [5.421, 6.769, 17.922], [8.902, 9.636, 23.209], [5.511, 5.49, 19.546], [1.762, 5.406, 19.522], [2.057, 8.247, 19.502], [8.903, 1.945, 23.261], [0.33, 9.919, 17.125], [3.654, 8.342, 22.838], [7.153, 1.62, 21.447], [5.34, 1.42, 17.801], [5.403, 5.756, 21.739], [10.181, 5.161, 17.295], [3.648, 2.679, 17.541], [7.247, 5.27, 17.484], [5.523, 6.213, 15.8], [1.903, 7.196, 23.264], [7.162, 7.834, 17.681], [5.403, 0.507, 21.737], [8.904, 7.196, 23.263], [5.424, 0.234, 19.602], [3.815, 7.944, 17.657], [3.652, 4.342, 21.256], [0.201, 9.317, 19.23], [7.153, 9.593, 21.252], [2.182, 6.809, 18.07], [3.652, 9.592, 21.254], [5.349, 2.92, 19.394], [1.901, 9.637, 23.212], [1.903, 0.507, 21.738], [0.154, 6.87, 21.448], [8.904, 0.508, 21.736], [5.403, 1.946, 23.262], [5.403, 4.388, 23.214], [5.556, 6.229, 11.19], [8.841, 2.913, 19.3], [7.153, 3.092, 22.838], [3.654, 1.62, 21.448], [8.884, 5.428, 19.594], [3.653, 6.869, 21.451], [7.151, 4.343, 21.254], [1.9, 4.387, 23.214], [7.077, 4.001, 19.177], [8.904, 5.757, 21.739], [7.153, 9.328, 19.158], [1.747, 7.208, 16.125], [7.13, 0.138, 17.669], [2.024, 1.442, 17.727], [3.616, 3.99, 19.134], [8.903, 4.386, 23.211], [1.771, 0.265, 19.485], [8.674, 1.516, 17.727], [5.404, 9.638, 23.211], [0.088, 3.92, 19.031], [8.842, 6.781, 18.098], [3.654, 3.092, 22.839], [0.724, 3.437, 13.738], [5.515, 1.25, 15.773], [6.833, 2.792, 9.816], [3.68, 5.406, 17.708], [0.419, 8.356, 16.245], [1.86, 2.922, 19.248], [2.242, 1.285, 15.641], [3.538, 5.237, 15.267], [6.822, 5.07, 15.721], [9.441, 7.317, 16.016], [0.228, 7.598, 18.092], [8.488, 0.008, 11.936], [8.268, 5.374, 14.827], [0.096, 2.261, 17.582], [1.179, 1.7, 13.292], [9.822, 0.452, 14.67], [9.894, 5.524, 15.501], [2.147, 0.669, 11.377]]}, "run_times": ["melt and quench of 2 cells with the learned potential PET-MAD, 64 runs (162 atoms): 2,078 to 6,622 s each on 4 vCPUs (AMD EPYC, Intel Xeon).", "r²SCAN relaxation, 127 runs (162 atoms): 109 to 910 s each on 16 vCPUs (AMD EPYC, Intel Xeon).", "HSE06 single point, 3 runs (162 atoms): 580 to 706 s each on 16 vCPUs (AMD EPYC)."]}